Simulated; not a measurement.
{"material": "amorphous SiO₂/largely crystalline HfO₂ with an oxide layer of 75% Ta and 25% Sn", "family": "dipole layers between amorphous silica and largely crystalline hafnia", "design": {"dopant": "Ta", "codopant": "Sn", "share": 25}, "added_cations_1e14_per_cm2": {"Sn": 1.81, "Ta": 5.44}, "method": "Learned potentials made this structure. NEP89 quenched the two films, and PET-MAD relaxed them, and then, with every mass set to 25 u, melted the middle of the stack at 5000 K, held it at 3200 K for 4.5 ps, cooled it to 1400 K in 9 ps and then to 100 K, and relaxed it. r²SCAN at 500 eV (PAW, Γ point, dipole correction) then relaxed it for up to 12 steps, towards 0.12 eV/Å. Atoms tagged 0 stayed where the potentials put them, and those tagged 2 moved as one body. The undoped stacks' and crystalline oxides' values were calculated beforehand in the DFT code, with the same PAW files. A threshold shift is the vacuum step of a blank, which is the same stack with a layer of HfO₂, less this stack's.", "check_against_measurements": "This method missed its check: for six elements, differences between mean shifts were 0.32 V off, where 0.25 was allowed and predicting no change gives 0.44. That supports a large change's direction, and not its size. The other quantities are unchecked. No measured shift was compared for Sn.", "limits": "There is no silicon channel, gate metal or fixed charge, and the layer was put at the interface by hand. The potentials have no explicit long-range electrostatics. PET-MAD's energies favour large dipoles more than r²SCAN's do, so it probably exaggerates differences between layers. The slab's free faces can set its gap. The melt's height is fixed by an assumed volume for each oxide, which the added thickness mostly repeats.", "note": "This is one small glass. Its step scatters from glass to glass by 0.6 to 1.2 V, depending on the layer, so only the mean of many is a prediction. A state's shares are as the DFT code divides it among the atoms, and another division would give other shares.", "zero_of_the_shifts": "The blank only adds HfO₂ to HfO₂, which should shift nothing, yet its vacuum step lies 0.26 ± 0.05 V from that of the stack with no layer, for an unknown cause. So the zero of these shifts is unsure by about that much, and those from the blank were mostly more negative than the measured ones. This layer's mean shift is negative from the blank and positive from the stack with no layer, so the calculation doesn't show which way it moves a threshold.", "threshold_shift_of_all_cells_V": {"mean": -0.155, "standard_error": 0.073, "cells": 118, "mean_from_the_stack_with_no_layer": 0.145}, "r2SCAN": {"vacuum_step_hafnia_less_silica_eV": -0.717, "slab_gap_eV": 3.131, "highest_filled_state_shares": {"O": 0.95, "Si": 0.0, "Hf": 0.05, "Sn": 0.0, "Ta": 0.0}, "lowest_empty_state_shares": {"O": 0.52, "Si": 0.01, "Hf": 0.03, "Sn": 0.36, "Ta": 0.07}, "threshold_shift_V": 0.17, "largest_force_left_eV_per_angstrom": 0.089, "dopants": {"Sn": {"effective_coordination_number": 4.36, "oxygen_bond_angstrom": 1.988, "share_of_its_oxygens_on_Si": 0.22, "share_of_its_oxygens_on_Hf": 0.44}, "Ta": {"effective_coordination_number": 4.78, "oxygen_bond_angstrom": 1.932, "share_of_its_oxygens_on_Si": 0.15, "share_of_its_oxygens_on_Hf": 0.62}}, "Si_O_Si_bridges": 45, "oxygens_on_one_Si": 6, "O_O_bonds": 0}, "structure_from_the_learned_potentials": {"cell_angstrom": [10.5, 10.5, 30.0], "elements": "O O Si Si O O O O O Si O O O Si Si Si O O Si O Si O O Si O Si O Si O O O O O O O Si Si O Si O Si Si Si O O O Si Si O Si O O O O Si O O Si O O O O O O Si O O O O O Si O Hf O O O O Hf Hf Hf O O O O O Hf O Hf O Hf O O O O Hf Hf O O Hf O O O Hf Hf Hf O O O O Hf O O Hf O O Hf Hf O O O O O O O O Hf O Hf O O O O Hf O O O Hf Hf O Hf O O Hf O Sn O O Ta Ta Ta Ta O O Ta O O O O O O O O O Ta O O O O Sn O O", "tags": "010111000101001111101011001110110110000000100001010000011011101101010011221212221111212121112222121211121222112221121122122111121112122122211212111111111111111111111111111", "positions_angstrom": [[4.548, 9.423, 6.39], [9.796, 3.445, 9.473], [1.286, 8.733, 8.999], [2.459, 1.943, 9.445], [6.055, 1.126, 9.826], [3.389, 1.148, 10.571], [8.358, 1.677, 8.561], [8.595, 7.397, 7.854], [8.01, 4.345, 7.666], [4.748, 6.214, 10.349], [7.079, 8.586, 5.901], [0.031, 1.43, 11.282], [4.397, 6.359, 8.777], [4.321, 5.8, 7.281], [5.778, 8.651, 11.904], [1.927, 10.286, 14.376], [8.822, 8.338, 10.231], [10.184, 4.184, 11.786], [0.186, 3.002, 10.744], [0.946, 1.65, 8.543], [9.36, 7.172, 9.251], [2.76, 8.645, 8.312], [5.176, 10.157, 11.74], [6.019, 3.988, 11.779], [8.089, 6.135, 5.675], [7.242, 4.876, 6.321], [7.335, 8.754, 12.326], [4.98, 1.096, 11.003], [8.548, 2.817, 17.044], [6.336, 0.711, 5.419], [5.56, 7.602, 10.667], [3.548, 6.014, 11.488], [6.229, 2.314, 7.458], [4.993, 7.918, 13.097], [5.147, 4.612, 12.991], [0.662, 1.818, 6.932], [0.393, 9.435, 6.325], [3.767, 2.085, 8.392], [6.037, 2.273, 5.86], [2.039, 2.406, 6.356], [8.977, 3.139, 8.13], [6.831, 1.205, 8.459], [0.54, 10.39, 11.642], [0.237, 0.528, 6.026], [6.647, 10.227, 7.838], [4.456, 2.57, 5.72], [3.451, 2.866, 6.975], [8.8, 8.271, 11.849], [1.895, 8.942, 5.883], [3.635, 5.207, 12.929], [9.952, 2.892, 6.847], [6.951, 3.549, 5.349], [3.434, 4.455, 7.257], [9.718, 8.455, 5.732], [8.378, 7.651, 6.267], [5.508, 2.428, 11.812], [1.781, 3.136, 10.34], [3.227, 8.516, 6.738], [9.895, 9.402, 12.268], [2.455, 4.08, 13.067], [1.674, 0.017, 12.791], [3.613, 6.975, 6.41], [7.607, 4.358, 11.935], [5.591, 4.814, 10.435], [6.135, 9.835, 6.34], [8.931, 5.782, 9.974], [0.512, 7.299, 9.176], [5.998, 6.13, 15.192], [0.296, 9.447, 7.938], [5.799, 5.492, 6.715], [8.94, 5.24, 11.518], [1.241, 9.64, 10.354], [1.464, 0.146, 23.122], [5.298, 8.901, 22.642], [9.221, 7.244, 20.816], [0.095, 0.15, 24.594], [1.232, 7.152, 21.072], [9.301, 1.896, 24.222], [1.463, 7.146, 23.12], [9.301, 8.895, 24.224], [1.431, 5.576, 19.019], [8.717, 2.317, 19.841], [4.496, 9.427, 18.555], [9.554, 8.303, 18.579], [5.344, 7.149, 24.6], [7.906, 6.947, 19.264], [8.155, 0.146, 24.65], [5.096, 5.435, 20.553], [2.575, 1.896, 22.838], [0.049, 5.538, 20.572], [5.22, 0.603, 16.482], [9.065, 7.946, 15.554], [0.096, 7.149, 24.595], [8.155, 3.647, 24.649], [4.048, 8.895, 24.225], [6.712, 7.147, 23.126], [4.073, 7.026, 16.671], [0.048, 5.402, 22.637], [10.354, 8.909, 16.736], [7.823, 1.897, 22.838], [6.363, 5.455, 19.079], [6.325, 3.679, 21.032], [7.647, 3.8, 18.601], [1.463, 3.647, 23.121], [5.254, 8.845, 20.505], [8.155, 7.146, 24.651], [5.344, 0.148, 24.599], [7.824, 5.398, 22.837], [6.896, 8.995, 19.382], [5.113, 2.125, 20.474], [7.826, 8.896, 22.838], [5.344, 3.648, 24.601], [4.047, 5.396, 24.227], [1.346, 7.654, 16.905], [6.086, 4.078, 17.01], [4.048, 1.895, 24.227], [7.77, 0.524, 19.442], [6.425, 7.131, 21.019], [0.049, 8.901, 22.638], [5.297, 5.401, 22.643], [4.053, 7.158, 19.932], [0.095, 3.648, 24.593], [2.903, 3.647, 24.649], [6.825, 7.635, 17.47], [10.255, 0.507, 17.5], [0.032, 1.813, 20.497], [3.792, 3.823, 20.383], [6.713, 0.146, 23.127], [6.454, 0.328, 20.999], [5.783, 8.853, 15.517], [1.816, 8.813, 19.169], [2.903, 0.146, 24.649], [2.652, 7.012, 18.235], [0.048, 1.901, 22.636], [2.577, 8.897, 22.834], [3.991, 0.194, 20.646], [9.3, 5.396, 24.223], [6.712, 3.647, 23.126], [5.297, 1.902, 22.643], [2.261, 3.654, 18.902], [1.313, 10.495, 20.967], [2.902, 7.146, 24.648], [0.033, 8.753, 20.436], [2.576, 5.397, 22.836], [7.736, 6.628, 16.025], [2.603, 0.185, 17.32], [8.781, 5.034, 19.826], [6.067, 9.423, 17.349], [2.668, 10.499, 19.302], [10.303, 2.29, 16.975], [4.363, 7.817, 14.864], [3.945, 3.386, 15.514], [3.518, 6.03, 14.35], [4.736, 4.988, 16.303], [1.013, 3.677, 20.961], [1.92, 2.897, 16.855], [0.178, 3.244, 18.585], [0.105, 2.77, 15.07], [3.944, 2.124, 18.503], [9.398, 10.487, 20.479], [3.027, 9.101, 14.653], [1.762, 1.673, 19.397], [9.041, 6.689, 12.34], [3.711, 1.565, 16.716], [6.428, 2.05, 18.98], [0.608, 9.984, 15.177], [7.57, 10.458, 17.474], [8.453, 5.585, 17.511], [1.99, 3.131, 14.717], [2.703, 1.205, 14.826], [3.544, 4.979, 17.839]]}, "structure_after_r2SCAN": {"cell_angstrom": [10.5, 10.5, 30.0], "elements": "O O Si Si O O O O O Si O O O Si Si Si O O Si O Si O O Si O Si O Si O O O O O O O Si Si O Si O Si Si Si O O O Si Si O Si O O O O Si O O Si O O O O O O Si O O O O O Si O Hf O O O O Hf Hf Hf O O O O O Hf O Hf O Hf O O O O Hf Hf O O Hf O O O Hf Hf Hf O O O O Hf O O Hf O O Hf Hf O O O O O O O O Hf O Hf O O O O Hf O O O Hf Hf O Hf O O Hf O Sn O O Ta Ta Ta Ta O O Ta O O O O O O O O O Ta O O O O Sn O O", "tags": "010111000101001111101011001110110110000000100001010000011011101101010011221212221111212121112222121211121222112221121122122111121112122122211212111111111111111111111111111", "positions_angstrom": [[4.548, 9.423, 6.39], [9.792, 3.49, 9.454], [1.286, 8.733, 8.999], [2.453, 1.98, 9.446], [6.05, 1.234, 9.819], [3.395, 1.24, 10.594], [8.358, 1.677, 8.561], [8.595, 7.397, 7.854], [8.01, 4.345, 7.666], [4.776, 6.377, 10.348], [7.079, 8.586, 5.901], [0.015, 1.485, 11.227], [4.397, 6.359, 8.777], [4.321, 5.8, 7.281], [5.799, 8.816, 11.879], [1.906, 10.682, 14.358], [8.851, 8.389, 10.214], [10.186, 4.237, 11.773], [0.182, 3.06, 10.726], [0.946, 1.65, 8.543], [9.359, 7.194, 9.257], [2.76, 8.645, 8.312], [5.251, 10.338, 11.76], [6.015, 4.159, 11.841], [8.089, 6.135, 5.675], [7.242, 4.876, 6.321], [7.364, 8.823, 12.297], [4.99, 1.25, 11.014], [8.4, 3.369, 17.074], [6.336, 0.711, 5.419], [5.547, 7.801, 10.614], [3.59, 6.243, 11.497], [6.229, 2.314, 7.458], [4.978, 8.157, 13.082], [5.14, 4.815, 13.04], [0.662, 1.818, 6.932], [0.393, 9.435, 6.325], [3.767, 2.085, 8.392], [6.037, 2.273, 5.86], [2.039, 2.406, 6.356], [8.977, 3.139, 8.13], [6.831, 1.205, 8.459], [0.559, 10.464, 11.617], [0.237, 0.528, 6.026], [6.647, 10.227, 7.838], [4.456, 2.57, 5.72], [3.451, 2.866, 6.975], [8.832, 8.347, 11.835], [1.895, 8.942, 5.883], [3.663, 5.515, 12.976], [9.952, 2.892, 6.847], [6.951, 3.549, 5.349], [3.434, 4.455, 7.257], [9.718, 8.455, 5.732], [8.378, 7.651, 6.267], [5.484, 2.609, 11.798], [1.773, 3.194, 10.309], [3.227, 8.516, 6.738], [9.927, 9.472, 12.252], [2.412, 4.466, 13.091], [1.682, 0.196, 12.752], [3.613, 6.975, 6.41], [7.614, 4.467, 12.016], [5.65, 5.009, 10.5], [6.135, 9.835, 6.34], [8.906, 5.824, 9.995], [0.512, 7.299, 9.176], [5.947, 6.619, 15.215], [0.296, 9.447, 7.938], [5.799, 5.492, 6.715], [8.949, 5.312, 11.549], [1.259, 9.669, 10.343], [1.29, 0.771, 23.169], [5.124, 9.525, 22.69], [9.082, 7.864, 20.859], [-0.079, 0.775, 24.642], [1.091, 7.772, 21.116], [9.127, 2.52, 24.269], [1.289, 7.771, 23.168], [9.127, 9.519, 24.272], [1.324, 6.157, 19.061], [8.587, 2.932, 19.879], [4.378, 10.0, 18.585], [9.454, 8.88, 18.6], [5.17, 7.774, 24.648], [7.79, 7.531, 19.317], [7.981, 0.77, 24.698], [4.976, 6.029, 20.598], [2.401, 2.521, 22.885], [-0.066, 6.155, 20.622], [5.066, 1.061, 16.457], [8.995, 8.466, 15.58], [-0.078, 7.774, 24.642], [7.981, 4.271, 24.696], [3.874, 9.52, 24.273], [6.538, 7.771, 23.174], [4.013, 7.545, 16.669], [-0.126, 6.027, 22.685], [10.278, 9.446, 16.749], [7.649, 2.521, 22.886], [6.247, 6.042, 19.125], [6.161, 4.286, 21.088], [7.546, 4.399, 18.626], [1.289, 4.271, 23.168], [5.115, 9.447, 20.534], [7.981, 7.77, 24.699], [5.17, 0.773, 24.647], [7.65, 6.022, 22.885], [6.75, 9.602, 19.406], [4.964, 2.728, 20.511], [7.652, 9.52, 22.886], [5.17, 4.273, 24.648], [3.873, 6.02, 24.274], [1.265, 8.192, 16.932], [5.956, 4.634, 17.062], [3.874, 2.52, 24.275], [7.618, 1.139, 19.49], [6.277, 7.744, 21.055], [-0.125, 9.525, 22.686], [5.123, 6.026, 22.691], [3.926, 7.734, 19.941], [-0.079, 4.272, 24.64], [2.729, 4.272, 24.696], [6.755, 8.202, 17.516], [10.137, 1.051, 17.442], [-0.101, 2.43, 20.533], [3.662, 4.423, 20.348], [6.539, 0.77, 23.175], [6.311, 0.926, 21.037], [5.783, 9.33, 15.512], [1.69, 9.39, 19.202], [2.729, 0.771, 24.697], [2.562, 7.563, 18.25], [-0.126, 2.526, 22.683], [2.403, 9.521, 22.882], [3.854, 0.79, 20.672], [9.126, 6.021, 24.27], [6.538, 4.271, 23.174], [5.123, 2.526, 22.69], [2.118, 4.232, 18.886], [1.171, 11.096, 21.002], [2.728, 7.771, 24.695], [-0.098, 9.364, 20.462], [2.402, 6.021, 22.884], [7.636, 7.189, 16.066], [2.441, 0.733, 17.353], [8.676, 5.646, 19.859], [5.963, 9.984, 17.381], [2.528, 11.088, 19.331], [10.152, 2.837, 16.959], [4.395, 8.269, 14.87], [3.844, 3.839, 15.544], [3.561, 6.38, 14.381], [4.608, 5.486, 16.287], [0.854, 4.289, 20.998], [1.781, 3.387, 16.85], [0.059, 3.78, 18.579], [-0.026, 3.3, 15.059], [3.839, 2.654, 18.498], [9.27, 11.102, 20.469], [3.055, 9.557, 14.677], [1.659, 2.278, 19.465], [9.094, 6.775, 12.34], [3.594, 2.072, 16.733], [6.291, 2.664, 19.036], [0.57, 10.407, 15.144], [7.424, 11.062, 17.515], [8.356, 6.142, 17.538], [1.88, 3.574, 14.739], [2.588, 1.656, 14.776], [3.363, 5.522, 17.776]]}, "run_times": ["melt and quench of 2 cells with the learned potential PET-MAD, 64 runs (171 atoms): 2,475 to 5,397 s each on 4 vCPUs (AMD EPYC, Intel Xeon).", "r²SCAN relaxation, 128 runs (171 atoms): 139 to 2,448 s each on 16 vCPUs (AMD EPYC, Intel Xeon).", "HSE06 single point, 4 runs (171 atoms): 484 to 1,053 s each on 16 vCPUs (AMD EPYC, Intel Xeon)."]}